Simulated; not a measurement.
{"formula": "Ca3SnF2", "space_group": "Cmcm", "property": "phonon spectrum", "method": {"name": "harmonic phonons by finite displacements in r²SCAN", "program": "Our DFT code for the forces and phonopy 4.13 for the interpolation, with our own scripts for the force constants and sums", "known_error": "In our tests of r²SCAN, 11 of 136 crystals with a measured structure had an imaginary mode, and in 7 crystals whose lowest mode was at 20i to 73i cm⁻¹, VASP's lay within 9 cm⁻¹ of it."}, "notes": ["The force constants are from frozen waves at 6 distinct wavevectors, on a superlattice that is at least 10 Å across.", "The LO–TO splitting is from Born charges and ε∞ found by perturbation theory in our DFT code with r²SCAN.", "The zone's boundary is listed only where a wave doubles the cell.", "The dispersion's lines are in the reciprocal axes of the conventional cell, and run from Γ up to the wave that doubles the primitive cell. A point with * is interpolated, which is least sure for the lowest branches, and can make a real mode imaginary. At ζ = 0 the longitudinal modes have their shift for that direction.", "A negative frequency is an imaginary one.", "Wavevectors q are in the reciprocal axes of the conventional cell. After ≡ comes the shortest equivalent one.", "The values leave out spin–orbit coupling.", "The remaining notes are on the crystal's structure and ground state.", "The gap in r²SCAN is typically 20 to 30% too narrow, by our tests."], "caution": "Some of these results are doubtful; see the notes after them.", "structure": {"cell": {"a": 8.976, "b": 11.615, "c": 5.262}, "sites": [["Ca", "4c", 0, 0.1114, 0.25], ["Ca", "8g", 0.2013, 0.3865, 0.25], ["Sn", "4c", 0, 0.6959, 0.25], ["F", "8e", 0.1529, 0, 0]], "relaxed_in": "r²SCAN", "starting_structure": "a calculated one from the Alexandria database"}, "values": {"has_imaginary_modes": true, "most_imaginary_frequency_cm-1": -14, "most_imaginary_at": "q = (1, 0, 0) ≡ (0, 1, 0)", "highest_frequency_cm-1": 407, "optical_frequencies_at_gamma_cm-1": [51, 75, 76, 91, 91, 97, 112, 112, 118, 135, 140, 146, 158, 159, 164, 183, 184, 231, 232, 250, 258, 269, 278, 279, 280, 288, 296, 305, 310, 315, 356, 400, 407], "frequencies_at_zone_boundary_cm-1": {"q = (1, 0, 0) ≡ (0, 1, 0)": [-14, 67, 68, 73, 76, 82, 85, 90, 96, 118, 122, 146, 146, 153, 156, 161, 162, 164, 189, 190, 195, 231, 247, 257, 262, 264, 269, 275, 282, 303, 307, 315, 370, 383, 398, 405], "q = (1/2, 1/2, 0)": [36, 55, 59, 66, 71, 82, 90, 91, 98, 109, 114, 128, 136, 154, 156, 158, 161, 175, 189, 192, 196, 231, 248, 259, 269, 274, 277, 280, 281, 308, 308, 314, 345, 359, 400, 406], "q = (1/2, 1/2, 1/2)": [58, 58, 76, 76, 81, 81, 100, 100, 108, 108, 113, 113, 139, 139, 147, 147, 163, 163, 180, 180, 254, 254, 263, 263, 266, 266, 289, 289, 300, 300, 339, 339, 343, 343, 357, 357], "q = (1, 0, 1/2)": [60, 60, 64, 64, 94, 94, 103, 103, 111, 111, 115, 115, 136, 136, 143, 143, 172, 172, 210, 210, 232, 232, 255, 255, 264, 264, 291, 291, 300, 300, 340, 340, 341, 341, 354, 354], "q = (0, 0, 1/2)": [68, 68, 77, 77, 81, 81, 91, 91, 103, 103, 109, 109, 143, 143, 146, 146, 159, 159, 170, 170, 241, 241, 263, 263, 279, 279, 290, 290, 296, 296, 340, 340, 342, 342, 363, 363]}, "dispersion_cm-1": {"(ζ, 0, 0)": {"ζ = 0": [0, 0, 0, 51, 75, 76, 91, 97, 108, 112, 118, 132, 135, 140, 146, 158, 159, 164, 183, 184, 231, 232, 250, 258, 269, 278, 279, 280, 288, 296, 310, 315, 350, 356, 400, 407], "ζ = 1/2*": [34, 58, 58, 68, 77, 82, 86, 92, 93, 102, 127, 128, 137, 149, 154, 158, 165, 169, 187, 189, 204, 231, 248, 259, 269, 270, 277, 282, 282, 302, 314, 326, 328, 363, 400, 406], "ζ = 1": [-14, 67, 68, 73, 76, 82, 85, 90, 96, 118, 122, 146, 146, 153, 156, 161, 162, 164, 189, 190, 195, 231, 247, 257, 262, 264, 269, 275, 282, 303, 307, 315, 370, 383, 398, 405]}, "(0, ζ, 0)": {"ζ = 0": [0, 0, 0, 51, 75, 76, 91, 97, 112, 112, 118, 122, 137, 140, 146, 158, 159, 164, 183, 184, 232, 235, 250, 258, 269, 278, 279, 280, 288, 296, 305, 315, 356, 378, 400, 407], "ζ = 1/2*": [34, 37, 42, 61, 76, 78, 87, 94, 104, 118, 119, 127, 128, 152, 156, 159, 162, 173, 174, 186, 220, 231, 248, 257, 269, 271, 277, 278, 281, 300, 306, 315, 368, 376, 399, 406], "ζ = 1": [-14, 67, 68, 73, 76, 82, 85, 90, 96, 118, 122, 146, 146, 153, 156, 161, 162, 164, 189, 190, 195, 231, 247, 257, 262, 264, 269, 275, 282, 303, 307, 315, 370, 383, 398, 405]}, "(0, 0, ζ)": {"ζ = 0": [0, 0, 0, 51, 75, 76, 91, 91, 97, 112, 118, 128, 135, 140, 146, 159, 164, 164, 183, 184, 231, 232, 250, 258, 271, 278, 279, 288, 296, 305, 310, 315, 316, 356, 400, 407], "ζ = 1/4*": [48, 53, 64, 73, 74, 75, 81, 89, 103, 106, 116, 130, 134, 136, 143, 155, 158, 161, 170, 198, 214, 245, 261, 270, 273, 276, 283, 291, 295, 300, 305, 327, 330, 352, 384, 394], "ζ = 1/2": [68, 68, 77, 77, 81, 81, 91, 91, 103, 103, 109, 109, 143, 143, 146, 146, 159, 159, 170, 170, 241, 241, 263, 263, 279, 279, 290, 290, 296, 296, 340, 340, 342, 342, 363, 363]}}, "density_of_states": {"bin_width_cm-1": 25, "percent_of_modes": [0, 2, 9, 11, 10, 9, 9, 5, 2, 4, 11, 9, 6, 5, 4, 3, 1], "percent_imaginary": "<0.1"}, "mean_frequency_cm-1": null, "zero_point_energy_meV_per_atom": null, "vibrational_entropy_J_per_K_mol_atoms": null, "isochoric_heat_capacity_J_per_K_mol_atoms": null}, "ground_state": {"method": "r²SCAN", "program": "our DFT code", "energy_above_hull_meV_per_atom": 8, "magnetic_order": "none"}, "notes_on_the_results": {"notes": ["There are imaginary modes at 1 of the 6 wavevectors that were calculated. The lowest calculated mode is 14i cm⁻¹ at the zone-boundary point q = (1, 0, 0) ≡ (0, 1, 0). It has 72% of its kinetic energy on Ca and 27% on Sn. Ca moves furthest. So the crystal would probably distort at 0 K, unless zero-point motion prevents it. Heat can make such a structure stable, which harmonic phonons can't show.", "The optical frequencies at Γ are without the shift of the longitudinal modes, which takes none above the highest.", "The sums over the modes don't count as values, since they need every mode to be real. With every imaginary mode taken as a real one of the same size, the sums over the zone give a mean frequency of 197 cm⁻¹, a zero-point energy of 36.7 meV per atom, and at 298 K an entropy of 31.3 and a heat capacity of 22.8 J/(K·mol of atoms)."]}, "run_times": {"this_property": ["Our DFT code, r²SCAN single point (12 atoms, 128 k-points): 14 s on 4 vCPUs (AMD EPYC).", "Our DFT code, r²SCAN single point, 48 runs: from 11 s (12 atoms, 128 k-points) to 38 s (24 atoms, 64 k-points) on 16 vCPUs (AMD EPYC), summing to 20 min.", "Our DFT code, r²SCAN DFPT permittivity and Born charges with their ground state (12 atoms, 90 k-points, 250-point k-mesh for the density and further k-points of its own for the field's response): 4.5 min on 4 vCPUs (Intel Xeon 6975P-C).", "phonopy, phonon spectrum and thermal properties from given force constants (12 atoms): 4 s on 4 vCPUs (AMD EPYC).", "phonopy, phonon density of states from given force constants (12 atoms): 3 s on 4 vCPUs (AMD EPYC).", "phonopy, phonon dispersion from given force constants (12 atoms): 2 s on 4 vCPUs (AMD EPYC).", "Together these used 5.6 vCPU-hours."]}}